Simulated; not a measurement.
{"formula": "C2H3CuN4S", "space_group": "P2_1/c", "property": "relaxed structure and formation energy", "method": {"name": "r²SCAN+rVV10", "program": "dft", "known_error": "On molecular and organic crystals with hydrogen in our tests, none with a Hubbard U, it put 14 formation energies 0.1 eV per atom below their measured enthalpies, and made volumes 5% too small, on average. Its competing phases and elements may have used one too. Put on one zero, their energies agreed within 0.13 meV per atom in nine of ten, but about one magnetic run in fifty ended in another state."}, "notes": ["The hull is built from a list of measured and predicted phases of these elements, in the same method. Most of those were relaxed by a learned potential and then loosely by DFT, which in a few left the potential's cell as it was.", "In our tests the cohesive energies of 22 transition metals missed by 0.4 eV per atom on average, and a compound carries its elements' errors in proportion.", "The formation energy leaves out zero-point energy, which matters with so much hydrogen.", "An organic compound can lie far above the hull and still keep, since its bonds change only over high barriers.", "The groups are judged by their atoms' distances, and leave out bonds to metals.", "A label such as C1 counts that element's sites, in the structure's order.", "The formation energy is relative to fcc Cu, graphite, N₂ molecules, H₂ molecules and orthorhombic S₈.", "Our list of phases has no other structure of this formula, so none was compared.", "r²SCAN+rVV10 puts Cu's and Ag's filled d levels too high, so such a compound's gap is typically 0.6 to 1.1 eV too narrow, and can close."], "values": {"formation_energy_eV_per_atom": 0.072, "energy_above_hull_meV_per_atom": 286, "cohesive_energy_eV_per_atom": 4.37, "band_gap_eV": 2.25, "gap_is_direct": false, "least_direct_gap_eV": 2.27, "density_g_per_cm3": 2.63, "volume_Å3_per_atom": 10.25, "magnetic_order": "none", "covalent_groups_of_non_metals_per_formula_unit": {"C2H3N4S": 1}, "dimensions_of_bonding": 2, "is_polar": false, "nearest_neighbours_Å": {"C–H": 1.09, "N–N": 1.29, "C–N": 1.34, "C–S": 1.72, "Cu–N": 2.03}, "neighbours": {"Cu": "2 N at 2.03 and 2.07 Å and 2 S at 2.23 and 2.32 Å [CuN₂S₂ tetrahedron, angles 102 to 122°]", "C1": "2 N at 1.34 and 1.36 Å (106° apart) and 1 S at 1.72 Å", "C2": "3 H at 1.09 Å and 1 N at 1.45 Å", "N1": "1 C at 1.34 Å, 1 N at 1.36 Å (C–N–N 107°) and 1 Cu at 2.03 Å", "N2": "2 N at 1.29 and 1.36 Å (111° apart) and 1 Cu at 2.07 Å", "N3": "2 N at 1.29 and 1.34 Å (106° apart)", "N4": "1 N at 1.34 Å and 2 C at 1.36 and 1.45 Å", "H1, H2 and H3": "1 C at 1.09 Å", "S": "1 C at 1.72 Å and 2 Cu at 2.23 and 2.32 Å"}, "shortest_distances_of_other_pairs_Å": {"Cu–Cu": 3.23}, "lowest_mixture_of_other_formulas": [{"formula": "C3H6N6", "space_group": "P2_1/c", "share_of_atoms": 0.682, "formation_energy_eV_per_atom": -0.23}, {"formula": "CuS", "space_group": "R-3m", "share_of_atoms": 0.182, "formation_energy_eV_per_atom": -0.291, "structure_is_from": "our own calculations"}, {"formula": "N2", "space_group": "P4_2/mnm", "share_of_atoms": 0.091, "formation_energy_eV_per_atom": -0.047, "structure_is_from": "the Materials Project"}, {"formula": "C", "share_of_atoms": 0.045}], "energy_above_that_mixture_meV_per_atom": 286}, "measured": ["Measured at an unlisted temperature: a = 8.657 Å, b = 4.972 Å, c = 12.044 Å and β = 112.68° (Liu and Zhang, Zeitschrift für Kristallographie - New Crystal Structures, 2016; COD 8107007). The relaxed volume is 5.7% smaller. In the measured cell, the relaxed fractional coordinates put every atom but H within 0.06 Å of its measured place, and every H within 0.20 Å. A measured place of H is often rough, above all where it was found with X-rays, which hardly see H and put it too near the atom that it is bonded to.", "Measured: volume 11.15 Å³/atom (296 K, diffraction).", "Measured: volume 10.87 Å³/atom (293 K, diffraction)."], "structure": {"cell": {"a": 8.516, "b": 4.867, "c": 11.864, "beta": 113.51}, "sites": [["Cu", "4e", 0.0162, 0.0057, 0.3436], ["C", "4e", 0.2009, 0.498, 0.6498], ["C", "4e", 0.4381, 0.2397, 0.6164], ["N", "4e", 0.1067, 0.7169, 0.5932], ["N", "4e", 0.1546, 0.7161, 0.0005], ["N", "4e", 0.274, 0.6232, 0.4986], ["N", "4e", 0.3054, 0.0551, 0.091], ["H", "4e", 0.42, 0.1361, 0.5309], ["H", "4e", 0.4251, 0.0945, 0.6817], ["H", "4e", 0.4364, 0.662, 0.3468], ["S", "4e", 0.1938, 0.1953, 0.2693]], "relaxed_in": "r²SCAN+rVV10", "before_relaxation": {"source": "a measured one from the Crystallography Open Database", "space_group": "P2_1/c", "cell": {"a": 8.657, "b": 4.972, "c": 12.044, "beta": 112.68}, "sites": [["Cu", "4e", 0.013, 0.005, 0.3399], ["C", "4e", 0.1992, 0.5008, 0.6485], ["C", "4e", 0.4342, 0.2498, 0.6143], ["N", "4e", 0.1053, 0.7132, 0.5934], ["N", "4e", 0.1512, 0.7219, 0.0006], ["N", "4e", 0.268, 0.6215, 0.4969], ["N", "4e", 0.3014, 0.0524, 0.0894], ["H", "4e", 0.4196, 0.1536, 0.5419], ["H", "4e", 0.4299, 0.1258, 0.6742], ["H", "4e", 0.4594, 0.6607, 0.3566], ["S", "4e", 0.1961, 0.1884, 0.2683]]}}, "notes_on_the_results": {"notes": ["DFT reaches this structure both by itself and after a learned potential has taken the relaxation's first steps. No distortion of lower symmetry was looked for, except any that an order of spins or orbitals brings, so the crystal may be unstable against one.", "Its volume ends 6% smaller than in the measured structure from which it began. The calculation leaves out thermal and zero-point expansion.", "Through its 2 N and 2 S, Cu shares corners with 2 Cu (Cu–S–Cu 91°). That count leaves out C.", "The strongest bonds, judged by their lengths, form layers, and the shortest contact between those is H–H at 2.22 Å. Between atoms other than H it is C–N at 3.31 Å.", "The CuS in the mixture lies 8 meV per atom below a measured form, which is in space group P6_3/mmc (COD 9009723).", "The relaxed crystal is itself among the listed phases, and the Materials Project or the COD lists a sample in its space group.", "No moments survive from a start with parallel spins.", "The band gap is indirect, from the zone-boundary point k = (0.5, 0.5, −0.5) to the zone-boundary point k = (0, 0.5, 0). The least direct gap lies at a point near k = (0.07, 0.44, 0.2). Here k is in the reciprocal axes of the conventional cell."]}, "run_times": {"relaxation_and_ground_state": ["The learned potential PET-MAD, first guess at the structure, which DFT may not use (44 atoms): 18 s on 4 vCPUs (Intel Xeon).", "r²SCAN+rVV10 single point, 2 runs (44 atoms, 18 k-points, spin-polarised): 12 s each on 16 vCPUs (AMD EPYC).", "r²SCAN+rVV10 relaxation, 4 runs (44 atoms): from 12 s (96 k-points, 2 steps) to 27 s (18 k-points, 13 steps) on 16 vCPUs (AMD EPYC), summing to 74 s.", "r²SCAN+rVV10 single point with band energies, 2 runs (44 atoms, 24 k-points): 18 s (bands at 57 k-points) and 18 s (bands at 41 k-points) on 16 vCPUs (AMD EPYC).", "Together these used 37 vCPU-minutes."]}}